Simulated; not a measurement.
{"formula": "FeCo2AuN", "space_group": "P4/mmm", "property": "band gap", "method": {"name": "HSE06, without phonons or spin–orbit coupling", "program": "dft", "known_error": "In our tests HSE06 left no gap in two magnets that are measured to have one of about 1 eV or more."}, "notes": ["The calculation keeps the crystal's symmetry, so it could miss a gap that needs orbitals or charges to order, or atoms to pair.", "The remaining notes are on the crystal's structure and ground state.", "r²SCAN can give a metal moments that are too large, or that the real one lacks, and can choose the wrong order.", "r²SCAN puts the magnetic metals Cr, Fe and Co too low in energy beside many of their compounds, so this crystal's energy above the hull may be too high."], "caution": "Some of these results are doubtful; see the notes after them.", "structure": {"cell": {"a": 3.811, "c": 3.91}, "sites": [["Fe", "1a", 0, 0, 0], ["Co", "2e", 0, 0.5, 0.5], ["Au", "1c", 0.5, 0.5, 0], ["N", "1b", 0, 0, 0.5]], "relaxed_in": "r²SCAN", "starting_structure": "a calculated one from the Alexandria database"}, "values": {"band_gap_eV": 0.0}, "ground_state": {"method": "r²SCAN", "program": "dft", "energy_above_hull_meV_per_atom": 62, "band_gap_eV": 0.0, "band_gap_with_spin_orbit_eV": 0.0, "magnetic_order": "ferromagnetic"}, "notes_on_the_results": {"notes": ["Neither spin has a gap at the Fermi level in HSE06.", "HSE06's state is the lower of two that were found with the d or f orbitals filled differently, by 6 meV per atom."]}, "run_times": {"this_property": ["HSE06 single point with band energies, 2 runs (5 atoms, 250 k-points, bands at 9 k-points, spin-polarised): 26 to 31 s each on 16 vCPUs (AMD EPYC).", "PBEsol+U single point, 2 runs (5 atoms, 54 k-points, spin-polarised): 6 to 7 s each on 4 vCPUs (AMD EPYC).", "PBEsol+U search for the lowest filling of the orbitals (5 atoms, 54 k-points, spin-polarised, light settings): 45 s on 4 vCPUs (AMD EPYC).", "PBEsol+U single point, 2 runs (5 atoms, 54 k-points, spin-polarised): 6 s each on 4 vCPUs (AMD EPYC).", "Together these used 20 vCPU-minutes."]}}